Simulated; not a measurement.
{"formula": "MoMnGa", "space_group": "I4mm", "property": "orbital make-up of the electronic states", "method": {"name": "r²SCAN, with Löwdin's projections of the states", "program": "our DFT code", "known_error": "In our tests on 61 crystals, our DFT code and VASP agreed within 0.05 eV on a centre and 1 point on a share nine times in ten, but another choice of orbitals often changes a share by 10 to 60% of itself, and typically moves a centre by 0.1 eV, or by 0.3 for an early metal's d and 0.7 for a metal's p."}, "notes": ["Our DFT code projects the states on free atoms' orbitals, made orthogonal by Löwdin's method, and our own script averages over energy, so counts and shares are approximate.", "A shell's centre is the mean energy of the middle 80% of its filled states, over all its element's atoms, and its marks are the means around their 10% and 90% points. Its count includes its share of the bonds, so a formally empty shell has one too.", "Energies are from the Fermi level, and states are counted down to −12 eV, or −17 for Mo 4d, Ga 4s and Ga 4p. A shell may have gaps between its marks, so its centre is a mean and needn't be a level. Weight in a distant band can pull a mark far out, and the centre too.", "Densities of states are of both spins, and are converged to about 5%, except beside narrow peaks and in dips. Those at the Fermi level are averaged over about 0.1 eV, so beside a steep edge they take in its tail.", "The rest of the states lies in shells that aren't named, such as most elements' outer s, or in no orbital, as between the atoms. Most metals' empty p shells aren't projected on, so their neighbours' counts and shares take in part of that weight.", "The remaining notes are on the crystal's structure and ground state.", "r²SCAN can give a metal moments that are too large, or that the real one lacks, and can choose the wrong order.", "r²SCAN's large moments on Mn made several metals' volumes over 5% too large in our tests."], "caution": "The crystal's structure or ground state is in some doubt; see the notes after the results.", "structure": {"cell": {"a": 3.183, "c": 8.502}, "sites": [["Mo", "2a", 0, 0, 0], ["Mn", "2a", 0, 0, 0.3377], ["Ga", "2a", 0, 0, 0.6745]], "relaxed_in": "r²SCAN", "starting_structure": "a calculated one from the Alexandria database"}, "values": {"filled_shells": {"Mo 4d": {"electrons_per_atom": 5.5, "centre_eV": -2.41, "lower_mark_eV": -5.2, "upper_mark_eV": -0.6}, "Mn 3d": {"electrons_per_atom": 5.7, "centre_eV": -2.78, "lower_mark_eV": -4.3, "upper_mark_eV": -1.1}, "Ga 4s": {"electrons_per_atom": 1.1, "centre_eV": -7.48, "lower_mark_eV": -9.4, "upper_mark_eV": -3.4}, "Ga 4p": {"electrons_per_atom": 2.4, "centre_eV": -3.61, "lower_mark_eV": -7.0, "upper_mark_eV": -1.2}}, "states_at_the_fermi_level_per_eV_per_atom": 0.53, "mean_states_per_eV_per_atom_in_ranges_from_the_fermi_level": {"−1.5 to 0 eV": 0.72, "−0.3 to 0 eV": 0.47, "0 to 0.3 eV": 0.52, "0 to 1.5 eV": 0.76}, "shares_at_the_fermi_level_percent": {"Mo 4d": 59, "Mn 3d": 25, "Ga 4p": 10, "Ga 4s": 1, "the rest": 6}, "states_at_the_fermi_level_per_eV_per_atom_of_its_element": {"Mo 4d": 0.94, "Mn 3d": 0.39, "Ga 4s": 0.018, "Ga 4p": 0.15}}, "ground_state": {"method": "r²SCAN", "program": "our DFT code", "energy_above_hull_meV_per_atom": 144, "magnetic_order": "antiferromagnetic"}, "notes_on_the_results": {"notes": ["Within 1.5 eV of the Fermi level the density of states, per eV and atom and averaged over about 0.1 eV, is highest (1.25) at −1.40 eV. Within 1.5 eV of the Fermi level it is lowest (0.43) at +0.50 eV.", "The remaining notes are on the crystal's structure and ground state.", "In its magnetic order, a distortion shifts atoms by up to 0.02 Å, which is averaged out in the structure that is given."]}, "run_times": {"this_property": ["Our DFT code, r²SCAN single point with density of states (12 atoms, 363 k-points, 1,764-point k-mesh for the density of states, spin-polarised): 1.7 min on 16 vCPUs (AMD EPYC)."]}}